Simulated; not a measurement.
{"material": "amorphous SiO₂/largely crystalline HfO₂ with an oxide layer of V, at 3.6×10¹⁴ cations/cm²", "family": "thinner and thicker dipole layers between amorphous silica and largely crystalline hafnia", "design": {"dopant": "V", "codopant": null, "share": 50, "cations": 4}, "added_cations_1e14_per_cm2": {"V": 3.63}, "method": "Learned potentials made this structure. NEP89 quenched the two films, and PET-MAD relaxed them, and then, with every mass set to 25 u, melted the middle of the stack at 5000 K, held it at 3200 K for 4.5 ps, cooled it to 1400 K in 9 ps and then to 100 K, and relaxed it. r²SCAN at 500 eV (PAW, Γ point, dipole correction) then relaxed it for up to 12 steps, towards 0.12 eV/Å. Atoms tagged 0 stayed where the potentials put them, and those tagged 2 moved as one body. The undoped stacks' and crystalline oxides' values were calculated beforehand in the DFT code, with the same PAW files. A threshold shift is the vacuum step of a blank, which is the same stack with a layer of HfO₂, less this stack's. The blank's layer has as many cations as this one. What HSE06 adds to the blank is taken from a blank with eight. No cell was tested for whether bonds still join the silica to the hafnia.", "check_against_measurements": "At this dose the method failed its check. With La, Al and Y, mean shifts from the blank were 0.165 V off, where predicting no shift gives 0.166, though the three came out in the measured order. From the stack with no layer, which wasn't the check's zero, they were 0.05 V off. The measured values were interpolated or scaled from other doses, and the other elements and quantities are unchecked at this one. No measured shift was compared for V.", "limits": "There is no silicon channel, gate metal or fixed charge, and the layer was put at the interface by hand. The potentials have no explicit long-range electrostatics. PET-MAD's energies favour large dipoles more than r²SCAN's do, so it probably exaggerates differences between layers. The slab's free faces can set its gap. The melt's height is fixed by an assumed volume for each oxide, which the added thickness mostly repeats.", "note": "This is one small glass. Its step scatters from glass to glass by 0.6 to 1.2 V, depending on the layer, so only the mean of many is a prediction. A state's shares are as the DFT code divides it among the atoms, and another division would give other shares.", "zero_of_the_shifts": "The blank only adds HfO₂ to HfO₂, which should shift nothing, yet its vacuum step lies 0.21 ± 0.05 V from that of the stack with no layer, for an unknown cause. So the zero of these shifts is unsure by about that much, and those from the blank were mostly more negative than the measured ones. This layer's mean shift is negative from the blank and positive from the stack with no layer, so the calculation doesn't show which way it moves a threshold.", "threshold_shift_of_all_cells_V": {"mean": -0.183, "standard_error": 0.064, "cells": 127, "mean_from_the_stack_with_no_layer": 0.032}, "r2SCAN": {"vacuum_step_hafnia_less_silica_eV": -1.578, "slab_gap_eV": 2.123, "highest_filled_state_shares": {"O": 0.95, "Si": 0.0, "Hf": 0.04, "V": 0.0}, "lowest_empty_state_shares": {"O": 0.23, "Si": 0.0, "Hf": 0.03, "V": 0.74}, "threshold_shift_V": -0.316, "largest_force_left_eV_per_angstrom": 0.086, "dopants": {"V": {"effective_coordination_number": 3.98, "oxygen_bond_angstrom": 1.727, "share_of_its_oxygens_on_Si": 0.24, "share_of_its_oxygens_on_Hf": 0.65}}, "Si_O_Si_bridges": 46, "oxygens_on_one_Si": 4, "O_O_bonds": 0}, "structure_from_the_learned_potentials": {"cell_angstrom": [10.5, 10.5, 28.0], "elements": "O O O Si O Si O Si O O O Si Si O Si O Si O O Si O O O Si Si O O O Si Si O Si O Si O Si O Si O Si O O Si O Si O O O O Si O O O O O O O O O O Si O Si O Si O O O O O Si O O O O O Hf O Hf Hf Hf Hf O O O O Hf O O Hf O O Hf O O Hf O O Hf O O O Hf O O O O Hf O Hf Hf O O O Hf O Hf O Hf O Hf O O Hf O O O O O O O O O O Hf Hf O Hf O Hf O O Hf O O V O O V O O O O V V O O O", "tags": "00010110010111000001011011011100011010101001101101001010110000110101000111112111221121212222221222112111212122122211121211122221211211212212211211111111111111", "positions_angstrom": [[5.747, 2.725, 7.506], [1.735, 3.892, 5.537], [0.318, 4.396, 7.684], [6.303, 3.025, 8.988], [6.294, 5.914, 7.366], [4.699, 3.779, 11.474], [1.317, 3.803, 9.942], [0.259, 4.372, 6.056], [9.318, 0.576, 5.276], [8.2, 5.369, 12.216], [5.131, 6.697, 5.27], [9.863, 8.681, 11.178], [0.58, 5.009, 9.144], [1.069, 2.046, 11.954], [8.843, 1.992, 5.936], [10.344, 5.91, 5.653], [7.461, 5.685, 8.468], [9.013, 8.357, 5.916], [1.593, 8.544, 7.64], [6.895, 8.013, 10.489], [6.5, 4.325, 5.315], [5.717, 8.857, 9.709], [10.225, 10.018, 12.073], [5.953, 2.95, 5.917], [1.635, 7.958, 9.142], [6.543, 7.516, 11.996], [3.918, 0.04, 8.502], [9.77, 5.405, 10.052], [9.712, 5.66, 11.678], [4.304, 8.946, 8.88], [9.634, 3.344, 5.446], [9.035, 6.769, 6.118], [1.346, 0.962, 8.308], [1.485, 3.584, 11.541], [5.409, 2.601, 12.326], [6.416, 5.857, 5.737], [0.441, 8.618, 9.982], [2.049, 9.017, 6.157], [7.063, 1.8, 9.681], [10.226, 0.905, 8.339], [7.099, 6.592, 9.729], [4.352, 7.884, 7.609], [3.193, 3.701, 6.265], [1.507, 6.342, 9.078], [6.693, 5.972, 12.541], [0.735, 9.336, 5.3], [3.068, 8.39, 9.789], [5.478, 5.138, 11.854], [9.304, 1.963, 7.505], [8.087, 1.123, 10.72], [8.743, 6.346, 7.69], [9.842, 10.011, 7.612], [0.425, 4.668, 12.241], [4.4, 3.028, 5.352], [8.347, 8.779, 10.546], [3.531, 5.275, 6.746], [5.037, 3.5, 9.894], [3.09, 3.813, 11.812], [7.236, 1.981, 5.601], [2.794, 10.474, 6.264], [9.833, 9.723, 6.012], [7.792, 6.409, 5.162], [10.282, 1.129, 12.422], [8.933, 1.886, 11.905], [3.943, 6.858, 6.372], [9.448, 0.789, 9.786], [7.516, 4.09, 8.785], [9.997, 7.255, 11.982], [2.828, 7.73, 5.559], [3.059, 2.506, 7.388], [2.815, 0.906, 7.617], [6.978, 0.302, 11.662], [4.424, 0.472, 13.684], [4.256, 2.996, 17.09], [5.871, 5.38, 19.08], [0.132, 9.853, 17.374], [0.549, 5.502, 22.408], [6.455, 5.95, 14.142], [9.168, 3.909, 17.503], [0.679, 1.046, 18.709], [2.3, 8.166, 21.303], [7.548, 5.502, 22.408], [0.591, 4.562, 17.325], [9.554, 3.698, 15.245], [7.55, 6.754, 20.824], [5.732, 0.133, 18.918], [9.298, 8.165, 21.306], [5.731, 2.651, 19.166], [7.547, 4.03, 21.02], [5.796, 2.915, 21.31], [0.548, 9.281, 21.02], [9.297, 4.354, 22.835], [7.55, 0.25, 22.414], [7.546, 1.504, 20.832], [0.829, 7.322, 17.159], [0.549, 0.249, 22.414], [5.803, 9.603, 22.835], [2.299, 4.352, 22.837], [2.302, 3.51, 17.259], [2.166, 2.613, 19.141], [7.551, 9.283, 21.016], [5.927, 7.918, 19.078], [7.654, 6.566, 18.701], [2.328, 10.348, 18.942], [5.794, 1.546, 22.786], [4.921, 5.755, 16.728], [2.297, 6.794, 22.775], [0.836, 6.155, 18.695], [5.798, 6.797, 22.777], [4.047, 5.502, 22.406], [5.924, 4.068, 17.578], [4.045, 4.029, 21.017], [9.296, 9.601, 22.838], [9.3, 1.544, 22.786], [5.921, 9.172, 17.355], [9.306, 8.043, 19.185], [3.315, 0.702, 15.363], [2.296, 1.542, 22.788], [2.057, 8.842, 17.401], [5.796, 4.356, 22.832], [4.031, 1.247, 18.578], [9.372, 5.446, 18.928], [10.344, 2.007, 16.963], [2.296, 2.912, 21.312], [0.548, 6.754, 20.822], [4.049, 6.755, 20.822], [2.301, 9.6, 22.833], [7.436, 2.702, 17.25], [9.301, 6.795, 22.78], [2.333, 1.405, 17.111], [2.306, 7.641, 19.223], [0.548, 1.502, 20.83], [3.842, 6.775, 14.412], [5.774, 8.316, 15.513], [9.296, 2.914, 21.311], [4.186, 6.634, 18.689], [4.045, 1.503, 20.83], [5.801, 8.166, 21.303], [2.742, 5.2, 18.429], [4.051, 0.249, 22.413], [4.053, 9.282, 21.019], [9.256, 2.674, 19.164], [7.447, 1.349, 18.75], [0.548, 4.029, 21.02], [9.212, 0.117, 19.199], [0.092, 2.432, 15.278], [6.876, 1.364, 14.228], [10.329, 1.2, 14.062], [5.943, 1.06, 12.992], [4.0, 8.228, 17.441], [7.82, 8.07, 17.314], [7.723, 10.41, 17.286], [1.768, 2.9, 15.202], [5.216, 6.718, 15.19], [9.072, 9.346, 17.967], [7.617, 5.21, 17.144], [2.329, 9.619, 15.551], [4.652, 0.281, 16.73]]}, "structure_after_r2SCAN": {"cell_angstrom": [10.5, 10.5, 28.0], "elements": "O O O Si O Si O Si O O O Si Si O Si O Si O O Si O O O Si Si O O O Si Si O Si O Si O Si O Si O Si O O Si O Si O O O O Si O O O O O O O O O O Si O Si O Si O O O O O Si O O O O O Hf O Hf Hf Hf Hf O O O O Hf O O Hf O O Hf O O Hf O O Hf O O O Hf O O O O Hf O Hf Hf O O O Hf O Hf O Hf O Hf O O Hf O O O O O O O O O O Hf Hf O Hf O Hf O O Hf O O V O O V O O O O V V O O O", "tags": "00010110010111000001011011011100011010101001101101001010110000110101000111112111221121212222221222112111212122122211121211122221211211212212211211111111111111", "positions_angstrom": [[5.747, 2.725, 7.506], [1.735, 3.892, 5.537], [0.318, 4.396, 7.684], [6.319, 3.017, 8.988], [6.294, 5.914, 7.366], [4.727, 3.748, 11.46], [1.383, 3.807, 9.905], [0.259, 4.372, 6.056], [9.318, 0.576, 5.276], [8.275, 5.312, 12.143], [5.131, 6.697, 5.27], [9.885, 8.658, 11.164], [0.635, 5.012, 9.124], [1.164, 2.036, 11.882], [8.843, 1.992, 5.936], [10.344, 5.91, 5.653], [7.461, 5.685, 8.468], [9.013, 8.357, 5.916], [1.593, 8.544, 7.64], [6.908, 7.988, 10.505], [6.5, 4.325, 5.315], [5.724, 8.838, 9.733], [10.261, 10.01, 12.028], [5.953, 2.95, 5.917], [1.657, 7.952, 9.134], [6.594, 7.456, 12.016], [3.918, 0.04, 8.502], [9.829, 5.411, 10.025], [9.785, 5.649, 11.648], [4.315, 8.946, 8.884], [9.634, 3.344, 5.446], [9.035, 6.769, 6.118], [1.346, 0.962, 8.308], [1.548, 3.586, 11.499], [5.354, 2.499, 12.272], [6.416, 5.857, 5.737], [0.449, 8.596, 9.961], [2.049, 9.017, 6.157], [7.107, 1.829, 9.731], [10.226, 0.905, 8.339], [7.097, 6.574, 9.735], [4.352, 7.884, 7.609], [3.193, 3.701, 6.265], [1.565, 6.337, 9.054], [6.785, 5.9, 12.513], [0.735, 9.336, 5.3], [3.079, 8.394, 9.791], [5.552, 5.07, 11.864], [9.304, 1.963, 7.505], [8.182, 1.179, 10.744], [8.743, 6.346, 7.69], [9.842, 10.011, 7.612], [0.496, 4.662, 12.208], [4.4, 3.028, 5.352], [8.364, 8.742, 10.548], [3.531, 5.275, 6.746], [5.046, 3.494, 9.877], [3.133, 3.847, 11.801], [7.236, 1.981, 5.601], [2.794, 10.474, 6.264], [9.833, 9.723, 6.012], [7.792, 6.409, 5.162], [10.405, 1.11, 12.4], [9.062, 1.916, 11.93], [3.943, 6.858, 6.372], [9.488, 0.802, 9.791], [7.516, 4.09, 8.785], [10.041, 7.24, 11.976], [2.828, 7.73, 5.559], [3.059, 2.506, 7.388], [2.815, 0.906, 7.617], [7.143, 0.308, 11.701], [4.77, 0.222, 13.676], [4.912, 2.585, 17.128], [6.532, 4.984, 19.123], [0.792, 9.458, 17.436], [1.234, 5.09, 22.458], [6.663, 5.76, 14.121], [9.819, 3.552, 17.559], [1.328, 0.688, 18.735], [2.985, 7.754, 21.353], [8.233, 5.09, 22.458], [1.263, 4.14, 17.453], [10.222, 3.507, 15.372], [8.235, 6.343, 20.874], [6.397, -0.244, 18.98], [9.983, 7.754, 21.356], [6.4, 2.268, 19.212], [8.232, 3.619, 21.07], [6.481, 2.503, 21.36], [1.233, 8.869, 21.07], [9.982, 3.942, 22.885], [8.235, -0.162, 22.464], [8.231, 1.092, 20.882], [1.493, 6.91, 17.232], [1.234, -0.163, 22.464], [6.488, 9.191, 22.885], [2.984, 3.94, 22.888], [2.983, 3.148, 17.314], [2.863, 2.223, 19.201], [8.236, 8.871, 21.067], [6.582, 7.528, 19.13], [8.308, 6.186, 18.743], [2.989, 9.966, 18.97], [6.478, 1.135, 22.836], [5.519, 5.366, 16.785], [2.982, 6.383, 22.826], [1.506, 5.753, 18.77], [6.483, 6.386, 22.828], [4.732, 5.09, 22.456], [6.573, 3.682, 17.611], [4.73, 3.617, 21.068], [9.981, 9.189, 22.888], [9.985, 1.133, 22.836], [6.576, 8.816, 17.433], [9.972, 7.658, 19.227], [3.872, 0.363, 15.483], [2.981, 1.13, 22.839], [2.718, 8.433, 17.46], [6.481, 3.945, 22.882], [4.679, 0.864, 18.652], [10.023, 5.069, 18.981], [10.898, 1.608, 16.94], [2.981, 2.5, 21.363], [1.233, 6.342, 20.873], [4.734, 6.343, 20.872], [2.986, 9.188, 22.883], [8.103, 2.334, 17.315], [9.986, 6.384, 22.83], [2.889, 1.066, 17.183], [2.986, 7.249, 19.278], [1.233, 1.09, 20.881], [4.184, 6.686, 14.711], [6.389, 8.045, 15.571], [9.981, 2.502, 21.362], [4.851, 6.23, 18.746], [4.73, 1.091, 20.881], [6.486, 7.754, 21.354], [3.41, 4.801, 18.524], [4.736, -0.162, 22.463], [4.738, 8.87, 21.069], [9.964, 2.263, 19.205], [8.116, 0.97, 18.798], [1.233, 3.617, 21.071], [9.874, -0.273, 19.257], [0.652, 2.154, 15.305], [6.998, 1.571, 14.21], [10.618, 1.084, 14.027], [6.109, 1.08, 12.989], [4.666, 7.798, 17.462], [8.472, 7.703, 17.368], [8.379, 10.04, 17.341], [2.362, 2.506, 15.25], [5.625, 6.512, 15.344], [9.731, 8.969, 18.027], [8.257, 4.845, 17.192], [2.929, 9.266, 15.642], [5.24, -0.099, 16.82]]}, "run_times": ["melt and quench of 2 cells with the learned potential PET-MAD, 64 runs (158 atoms): 4,164 to 5,514 s each on 4 vCPUs (AMD EPYC).", "r²SCAN relaxation, 128 runs (158 atoms): 107 to 878 s each on 16 vCPUs (AMD EPYC, Intel Xeon).", "HSE06 single point, 4 runs (158 atoms): 490 to 1,251 s each on 16 vCPUs (AMD EPYC, Intel Xeon)."]}